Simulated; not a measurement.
{"material": "amorphous SiO₂/largely crystalline HfO₂ with an oxide layer of 50% Tc and 50% Yb", "family": "dipole layers between amorphous silica and largely crystalline hafnia", "design": {"dopant": "Tc", "codopant": "Yb", "share": 50}, "added_cations_1e14_per_cm2": {"Tc": 3.63, "Yb": 3.63}, "method": "Learned potentials made this structure. NEP89 quenched the two films, and PET-MAD relaxed them, and then, with every mass set to 25 u, melted the middle of the stack at 5000 K, held it at 3200 K for 4.5 ps, cooled it to 1400 K in 9 ps and then to 100 K, and relaxed it. r²SCAN in VASP at 420 eV (PAW, Γ point, dipole correction) then relaxed it for up to 12 steps, towards 0.12 eV/Å. Atoms tagged 0 stayed where the potentials put them, and those tagged 2 moved as one body. A threshold shift is the vacuum step of a blank, which is the same stack with a layer of HfO₂, less this stack's. The learned potential is poor for open 4f shells, so it melted Lu in place of Yb, and only the DFT relaxation tells the two apart. There Yb is trivalent, with its 4f electrons held in the core, so their levels are left out of the gap. In trials with Tc alone, no chain of bonds joined the silica to the hafnia in 8 of 11 cells. The shift of such a cell is that of two separate faces with the oxide between them, and not of a bonded gate stack. Our DFT code has no PAW file of Eu, Gd or Yb with 4f in the core, so VASP calculated these cells. The undoped ones are our DFT code's.", "check_against_measurements": "This method missed its check: for six elements, differences between mean shifts were 0.32 V off, where 0.25 was allowed and predicting no change gives 0.44. That supports a large change's direction, and not its size. The other quantities are unchecked. No measured shift was compared for Tc. No measured shift was compared for Yb.", "limits": "There is no silicon channel, gate metal or fixed charge, and the layer was put at the interface by hand. The potentials have no explicit long-range electrostatics. PET-MAD's energies favour large dipoles more than r²SCAN's do, so it probably exaggerates differences between layers. The slab's free faces can set its gap. The melt's height is fixed by an assumed volume for each oxide, which the added thickness mostly repeats.", "note": "This is one small glass. Its step scatters from glass to glass by 0.6 to 1.2 V, depending on the layer, so only the mean of many is a prediction. A state's shares are of its weight inside VASP's PAW spheres, and another division would give other shares.", "zero_of_the_shifts": "The blank only adds HfO₂ to HfO₂, which should shift nothing, yet its vacuum step lies 0.26 ± 0.05 V from that of the stack with no layer, for an unknown cause. So the zero of these shifts is unsure by about that much, and those from the blank were mostly more negative than the measured ones.", "left_out_of_the_mean_because": "the gap was under 0.2 eV", "r2SCAN": {"vacuum_step_hafnia_less_silica_eV": -3.412, "slab_gap_eV": -0.011, "highest_filled_state_shares": {"Si": 0.0, "O": 1.0, "Hf": 0.0, "Yb": 0.0, "Tc": 0.0}, "lowest_empty_state_shares": {"Si": 0.0, "O": 0.29, "Hf": 0.07, "Yb": 0.0, "Tc": 0.64}, "threshold_shift_V": 1.786, "largest_force_left_eV_per_angstrom": 0.717, "dopants": {"Tc": {"effective_coordination_number": 4.01, "oxygen_bond_angstrom": 1.74, "share_of_its_oxygens_on_Si": 0.0, "share_of_its_oxygens_on_Hf": 0.5}, "Yb": {"effective_coordination_number": 5.12, "oxygen_bond_angstrom": 2.182, "share_of_its_oxygens_on_Si": 0.52, "share_of_its_oxygens_on_Hf": 0.33}}, "Si_O_Si_bridges": 43, "oxygens_on_one_Si": 10, "O_O_bonds": 0}, "structure_from_the_learned_potentials": {"cell_angstrom": [10.5, 10.5, 31.0], "elements": "Si Si O O Si O O Si O Si Si Si O O O O Si Si O O O O Si O O O O O Si O Si O O O O O Si O Si O Si O O O O O O O O O Si O Si Si Si Si O Si O O O O O Si Si O O O O O O Si O O O O O O Hf O O O O O Hf O O Hf O Hf O O Hf O O O Hf Hf O Hf Hf O O Hf O O O O Hf Hf O Hf Hf Hf O O O O Hf O O O O O O O Hf O Hf Hf O O Hf O O O O Hf Hf Hf O Hf O O O O O O O O O Yb O O O O O O O Yb Tc Tc Tc Yb Yb O O Tc O O O O", "tags": "1001111011100101110100101010010110101001110001111110100011100001001110101122122121122222211111211212222112122221212111122211111121222121212111221111111111111111111111111111", "positions_angstrom": [[6.35, 5.365, 12.126], [10.06, 7.42, 6.44], [2.42, 7.739, 7.578], [1.498, 8.321, 12.257], [0.742, 0.524, 13.718], [1.64, 3.986, 12.046], [8.524, 0.802, 16.804], [6.4, 3.985, 6.986], [5.12, 10.119, 10.42], [2.014, 3.204, 13.431], [6.314, 2.176, 12.028], [7.18, 6.887, 6.134], [9.618, 8.591, 7.492], [4.123, 4.742, 10.007], [2.889, 2.609, 8.502], [0.618, 9.553, 10.032], [0.215, 3.906, 11.103], [4.066, 6.308, 10.622], [6.654, 5.325, 6.044], [0.626, 3.394, 9.633], [2.307, 5.9, 5.783], [6.117, 7.909, 5.403], [4.741, 4.614, 14.692], [0.992, 3.598, 6.976], [3.114, 6.298, 11.885], [8.722, 7.001, 5.574], [9.523, 7.954, 11.483], [6.251, 1.048, 8.55], [8.091, 9.01, 7.856], [10.238, 6.292, 13.4], [3.432, 8.661, 8.428], [2.571, 0.679, 10.682], [10.156, 1.13, 14.695], [0.709, 1.144, 8.424], [7.872, 5.909, 12.309], [4.889, 4.062, 7.556], [9.4, 6.397, 12.046], [2.571, 5.163, 8.257], [4.986, 8.916, 6.028], [1.646, 9.821, 14.371], [1.624, 0.17, 9.417], [10.483, 10.39, 12.418], [0.806, 8.001, 5.536], [0.138, 6.085, 7.201], [6.625, 2.439, 6.405], [4.724, 1.693, 11.958], [7.107, 1.225, 10.941], [10.15, 5.427, 10.952], [9.742, 2.994, 11.974], [3.706, 7.678, 9.736], [2.589, 8.904, 13.337], [2.778, 10.134, 8.421], [0.216, 9.04, 11.518], [1.266, 2.675, 8.311], [3.678, 4.028, 8.622], [6.469, 0.862, 6.925], [7.449, 6.753, 16.075], [4.016, 0.342, 11.394], [6.373, 3.785, 11.703], [7.447, 4.266, 8.185], [7.717, 10.283, 6.869], [4.834, 8.659, 7.634], [3.55, 8.438, 5.341], [6.568, 0.165, 9.848], [1.484, 5.181, 7.031], [7.299, 7.582, 7.619], [3.334, 4.022, 14.014], [7.652, 9.529, 9.368], [7.039, 1.91, 13.416], [5.354, 0.035, 6.0], [3.713, 9.784, 12.618], [2.321, 7.546, 5.964], [7.846, 7.871, 21.978], [5.355, 9.279, 20.574], [3.652, 4.357, 25.608], [6.097, 7.851, 25.655], [7.607, 0.851, 21.996], [6.417, 6.099, 23.843], [7.534, 0.851, 24.123], [2.523, 3.063, 19.843], [3.696, 6.096, 23.647], [4.97, 4.04, 21.354], [10.276, 8.113, 21.011], [8.951, 9.599, 23.646], [7.534, 4.35, 24.129], [8.905, 7.852, 25.604], [3.651, 0.852, 25.598], [2.286, 7.848, 24.125], [6.092, 0.847, 25.648], [6.694, 7.916, 19.851], [2.886, 7.719, 14.379], [3.848, 1.993, 16.378], [6.598, 4.561, 20.278], [10.158, 0.882, 21.654], [8.899, 0.853, 25.6], [10.377, 3.431, 20.404], [0.138, 4.475, 16.141], [10.199, 6.099, 25.232], [2.242, 9.298, 19.976], [2.286, 4.35, 24.129], [4.95, 9.597, 25.227], [6.416, 2.601, 23.841], [1.171, 9.6, 23.845], [6.473, 0.694, 20.151], [4.39, 5.583, 16.011], [6.096, 4.346, 25.659], [2.942, 0.905, 18.659], [8.944, 2.604, 23.647], [4.948, 6.098, 25.235], [2.282, 0.851, 24.127], [3.695, 2.607, 23.648], [9.166, 6.366, 21.515], [7.537, 7.849, 24.128], [3.513, 2.563, 21.578], [1.166, 6.099, 23.838], [5.893, 4.713, 18.414], [7.4, 2.594, 20.08], [5.575, 6.428, 20.798], [8.959, 2.437, 21.515], [8.903, 4.357, 25.605], [3.698, 9.597, 23.642], [1.165, 2.6, 23.838], [2.486, 0.859, 22.055], [2.91, 7.746, 21.934], [7.975, 6.152, 19.94], [8.062, 4.43, 21.926], [4.265, 6.186, 17.898], [1.051, 4.671, 18.174], [10.198, 9.598, 25.234], [1.422, 7.593, 19.525], [0.847, 7.847, 25.655], [0.842, 0.851, 25.656], [4.948, 2.6, 25.234], [4.787, 1.146, 21.056], [0.846, 4.347, 25.655], [2.434, 4.375, 22.016], [3.655, 7.85, 25.597], [9.182, 9.702, 21.552], [10.196, 2.6, 25.232], [3.818, 5.926, 21.574], [0.69, 10.18, 16.919], [3.519, 9.7, 21.38], [6.422, 9.598, 23.835], [8.945, 6.101, 23.646], [2.938, 5.781, 19.709], [0.562, 5.865, 20.662], [0.145, 7.704, 18.057], [5.53, 5.472, 13.561], [0.86, 3.718, 14.45], [5.697, 0.731, 18.243], [9.684, 8.2, 15.73], [7.074, 4.636, 16.505], [0.312, 2.568, 17.044], [5.79, 3.592, 15.328], [9.972, 0.882, 19.018], [1.929, 1.612, 13.325], [5.639, 6.387, 11.1], [8.806, 3.958, 15.485], [5.581, 7.527, 18.264], [1.591, 8.163, 16.198], [1.313, 4.36, 19.828], [8.872, 7.332, 16.948], [10.118, 0.969, 17.33], [8.906, 2.594, 13.815], [1.802, 6.048, 13.449], [2.731, 7.451, 17.853], [1.158, 6.103, 15.73], [4.068, 0.701, 17.43], [7.849, 9.711, 20.026], [8.052, 8.295, 18.101], [3.681, 9.757, 16.602], [9.24, 5.619, 17.381]]}, "structure_after_r2SCAN": {"cell_angstrom": [10.5, 10.5, 31.0], "elements": "Si Si O O Si O O Si O Si Si Si O O O O Si Si O O O O Si O O O O O Si O Si O O O O O Si O Si O Si O O O O O O O O O Si O Si Si Si Si O Si O O O O O Si Si O O O O O O Si O O O O O O Hf O O O O O Hf O O Hf O Hf O O Hf O O O Hf Hf O Hf Hf O O Hf O O O O Hf Hf O Hf Hf Hf O O O O Hf O O O O O O O Hf O Hf Hf O O Hf O O O O Hf Hf Hf O Hf O O O O O O O O O Yb O O O O O O O Yb Tc Tc Tc Yb Yb O O Tc O O O O", "tags": "1001111011100101110100101010010110101001110001111110100011100001001110101122122121122222211111211212222112122221212111122211111121222121212111221111111111111111111111111111", "positions_angstrom": [[6.487, 5.369, 12.016], [10.06, 7.42, 6.44], [2.42, 7.739, 7.578], [1.587, 8.392, 12.304], [0.85, 0.589, 13.763], [1.742, 3.985, 11.992], [8.591, 0.885, 16.654], [6.4, 3.985, 6.986], [5.146, 10.138, 10.42], [2.182, 3.226, 13.362], [6.403, 2.206, 11.942], [7.18, 6.887, 6.134], [9.618, 8.591, 7.492], [4.162, 4.75, 9.988], [2.889, 2.609, 8.502], [0.648, 9.61, 10.088], [0.298, 3.939, 11.096], [4.14, 6.32, 10.597], [6.654, 5.325, 6.044], [0.624, 3.414, 9.614], [2.307, 5.9, 5.783], [6.117, 7.909, 5.403], [4.941, 4.533, 14.58], [0.992, 3.598, 6.976], [3.237, 6.32, 11.905], [8.722, 7.001, 5.574], [9.613, 7.999, 11.58], [6.251, 1.048, 8.55], [8.091, 9.01, 7.856], [10.3, 6.252, 13.456], [3.432, 8.661, 8.428], [2.612, 0.734, 10.664], [10.3, 1.246, 14.754], [0.709, 1.144, 8.424], [7.982, 5.941, 12.223], [4.889, 4.062, 7.556], [9.512, 6.425, 12.071], [2.571, 5.163, 8.257], [4.986, 8.916, 6.028], [1.762, 9.889, 14.423], [1.646, 0.201, 9.421], [10.546, 10.431, 12.505], [0.806, 8.001, 5.536], [0.138, 6.085, 7.201], [6.625, 2.439, 6.405], [4.799, 1.777, 11.876], [7.192, 1.215, 10.899], [10.288, 5.482, 10.976], [9.821, 3.023, 11.961], [3.732, 7.682, 9.731], [2.696, 8.982, 13.361], [2.778, 10.134, 8.421], [0.284, 9.1, 11.578], [1.266, 2.675, 8.311], [3.678, 4.028, 8.622], [6.469, 0.862, 6.925], [7.711, 6.852, 15.797], [4.063, 0.414, 11.371], [6.53, 3.798, 11.571], [7.447, 4.266, 8.185], [7.717, 10.283, 6.869], [4.834, 8.659, 7.634], [3.55, 8.438, 5.341], [6.597, 0.158, 9.835], [1.484, 5.181, 7.031], [7.299, 7.582, 7.619], [3.572, 3.939, 13.887], [7.674, 9.518, 9.372], [7.099, 1.939, 13.344], [5.354, 0.035, 6.0], [3.782, 9.91, 12.644], [2.321, 7.546, 5.964], [8.061, 7.772, 21.79], [5.544, 9.192, 20.325], [3.892, 4.251, 25.393], [6.337, 7.745, 25.441], [7.795, 0.755, 21.783], [6.657, 5.993, 23.629], [7.774, 0.746, 23.909], [2.661, 2.95, 19.654], [3.936, 5.99, 23.433], [5.151, 3.95, 21.152], [10.448, 8.035, 20.818], [9.19, 9.493, 23.432], [7.774, 4.244, 23.915], [9.144, 7.746, 25.39], [3.891, 0.746, 25.384], [2.525, 7.742, 23.911], [6.332, 0.741, 25.434], [6.89, 7.826, 19.639], [2.997, 7.775, 14.373], [4.115, 1.797, 16.04], [6.785, 4.477, 20.089], [10.334, 0.783, 21.489], [9.138, 0.748, 25.385], [10.528, 3.38, 20.193], [0.27, 4.558, 16.049], [10.438, 5.993, 25.018], [2.435, 9.239, 19.801], [2.525, 4.245, 23.915], [5.19, 9.491, 25.012], [6.656, 2.496, 23.627], [1.41, 9.494, 23.631], [6.674, 0.609, 19.908], [4.558, 5.515, 15.884], [6.336, 4.24, 25.444], [3.193, 0.844, 18.384], [9.184, 2.499, 23.433], [5.188, 5.992, 25.02], [2.522, 0.745, 23.913], [3.935, 2.501, 23.434], [9.369, 6.269, 21.297], [7.777, 7.743, 23.914], [3.71, 2.462, 21.342], [1.406, 5.993, 23.624], [6.045, 4.658, 18.26], [7.563, 2.513, 19.877], [5.779, 6.345, 20.624], [9.153, 2.334, 21.274], [9.142, 4.251, 25.39], [3.938, 9.491, 23.428], [1.405, 2.494, 23.623], [2.723, 0.762, 21.861], [3.117, 7.642, 21.72], [8.162, 6.055, 19.753], [8.247, 4.324, 21.735], [4.428, 6.129, 17.741], [1.189, 4.751, 18.034], [10.437, 9.493, 25.02], [1.608, 7.523, 19.384], [1.087, 7.741, 25.44], [1.081, 0.745, 25.442], [5.187, 2.494, 25.019], [4.97, 1.068, 20.771], [1.085, 4.241, 25.441], [2.635, 4.276, 21.815], [3.894, 7.744, 25.383], [9.35, 9.613, 21.345], [10.436, 2.494, 25.017], [4.029, 5.821, 21.361], [0.776, 10.262, 16.904], [3.736, 9.611, 21.158], [6.661, 9.492, 23.621], [9.184, 5.996, 23.432], [3.165, 5.65, 19.524], [0.762, 5.819, 20.5], [0.322, 7.684, 17.943], [5.757, 5.427, 13.5], [1.124, 3.815, 14.444], [5.929, 0.622, 18.001], [9.912, 8.344, 15.621], [7.243, 4.751, 16.345], [0.395, 2.661, 16.983], [6.01, 3.557, 15.257], [9.958, 1.012, 18.885], [2.036, 1.637, 13.308], [5.732, 6.385, 11.02], [8.955, 4.004, 15.389], [5.819, 7.408, 18.06], [1.739, 8.256, 16.166], [1.493, 4.292, 19.635], [9.081, 7.372, 16.751], [10.174, 1.059, 17.198], [8.957, 2.618, 13.777], [1.888, 6.092, 13.451], [2.926, 7.407, 17.76], [1.299, 6.192, 15.71], [4.31, 0.577, 17.17], [8.024, 9.618, 19.836], [8.237, 8.286, 17.916], [3.938, 9.581, 16.438], [9.363, 5.661, 17.272]]}, "run_times": ["melt and quench of 2 cells with the learned potential PET-MAD, 64 runs (172 atoms): 3,918 to 6,129 s each on 4 vCPUs (AMD EPYC).", "r²SCAN relaxation in VASP, 125 runs (172 atoms): 1,512 to 23,569 s each on 16 vCPUs (AMD EPYC, Intel Xeon).", "HSE06 single point in VASP, 4 runs (172 atoms): 1,584 to 2,868 s each on 16 vCPUs (AMD EPYC).", "r²SCAN relaxation in VASP, with no result as it passed its time limit, 2 runs: 24,004 s each on 16 vCPUs (AMD EPYC)."]}